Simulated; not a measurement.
{"formula": "YScS", "space_group": "Pmmn", "property": "optical response and colour of a metal", "method": {"name": "r²SCAN", "program": "dft", "known_error": "In our tests on 21 metals, its reflectance near 633 nm missed the measured one by 4 percentage points in the median, but by 19 to 28 in copper, TiN and AuAl₂, and in an earlier test by 38 in VN."}, "notes": ["The spectrum is that of independent particles, without local fields or spin–orbit coupling. The free electrons' damping isn't calculated, but taken as 0.1 eV. The transitions between bands are smeared by 0.1 eV, and their lifetimes, which would smooth peaks and dips, are left out.", "A reflectance is a flat surface's at normal incidence, and the colour is that of its mirror reflection in daylight. They and ε are means over polarisations. The film is free-standing and has that mean ε, and the sunlight is AM1.5G. The sphere is far smaller than the wavelength, and a value for a range is a mean over photon energy.", "The lowest plasmon is taken as the first energy at which ε₁ rises through zero with an ε₂ under 2, or under 5 if that zero is sharp. The strongest peak of energy loss can lie far higher. Over 8 eV ε₁ often grazes zero, so the plasmon can be many eV wide, and another zero could have counted. Its energy hasn't been tested against measurement."], "values": {"unscreened_plasma_energy_of_free_electrons_eV": 2.81, "least_unscreened_plasma_energy_over_polarisations_eV": 1.99, "polarisation_of_plasmon_and_onset": "along a", "lowest_plasmon_eV": 12.97, "interband_onset_eV": null, "reflectance_percent": {"450 nm": 42, "550 nm": 48, "633 nm": 53, "650 nm": 54}, "permittivity_at_633_nm": {"ε1": -4.1, "ε2": 11}, "interband_ε2": {"0.5 eV": 54, "0.75 eV": 35, "1 eV": 23, "1.25 eV": 21, "1.5 eV": 18, "2 eV": 10, "3 eV": 6.1, "5 eV": 4.7}, "plasmonic_quality_−ε1/ε2_at_633_nm": 0.38, "colour_CIELAB": {"L*": 74, "a*": 1, "b*": 6, "C*": 6}, "sunlight_absorbed_by_an_opaque_piece_percent": 46, "daylight_through_a_10_nm_film_percent": 41, "width_of_hyperbolic_range_eV": 0.0, "absorption_of_a_small_sphere_in_water_um2_per_um3": {"400 to 700 nm": 30, "700 to 1350 nm": 7.7}, "mean_interband_ε2_from_800_to_2500_nm": 28}, "structure": {"origin_choice": 2, "cell": {"a": 3.72, "b": 5.123, "c": 7.384}, "sites": [["Y", "2a", 0.25, 0.25, 0.1195], ["Sc", "2a", 0.25, 0.25, 0.6212], ["S", "2b", 0.25, 0.75, 0.6141]], "relaxed_in": "r²SCAN", "starting_structure": "a calculated one from the Alexandria database"}, "ground_state": {"method": "r²SCAN", "program": "dft", "energy_above_hull_meV_per_atom": 106, "magnetic_order": "none"}, "notes_on_the_results": {"notes": ["The free electrons' plasma energy is 2.81 eV (3.4 along a, 2.9 along b and 2.0 along c). The plasmon is given for light polarised along a, where the crystal conducts best. That polarisation's ε₁ first rises through zero at 2.78 eV, but with an ε₂ of 6.0 that is too damped to count as a plasmon. The lowest zero that is sharp, or has little loss, is the plasmon at 12.97 eV.", "For light polarised along a, the ε₂ of the transitions between bands is already over 1 at 0.3 eV, the lowest energy that is looked at, so no onset is given. A clear window, in which it stays under 1 just above the plasmon, is looked for only where the plasmon lies under 5 eV.", "At 633 nm, by axis, ε is −3.9 + 9.1i along a, −6.2 + 13i along b and −2.2 + 10i along c. Depending on the polarisation, it reflects 52% along a, 58% along b and 47% along c, a contrast of 11 points.", "Between 0.5 and 5 eV, a small sphere of it in water absorbs with its most prominent peak at 3.88 eV, where its cross-section for each volume is 53 μm² per μm³ and ε is −1.2 + 4.9i for the polarisation that absorbs most. The sphere's plasmon needs ε₁ near −3.5 and a small ε₂.", "From 2.78 eV to 4.01 eV, ε₁ is negative for one polarisation and positive for another, and that is the widest of several such stretches. But to count as hyperbolic it has to be larger in size than ε₂ in both, and no such range is 0.05 eV wide. Within that stretch it comes nearest at 3.84 eV, where ε is −1.4 + 5.4i along a, 1.0 + 3.3i along b and 0.19 + 6.1i along c."]}, "run_times": {"this_property": ["r²SCAN single point with independent-particle optics (6 atoms, 420 k-points, 210-point k-mesh for the optics, 89 bands, k·p interpolation between the k-points): 28 s on 4 vCPUs (AMD EPYC)."]}}